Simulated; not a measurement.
{"formula": "SiP2O7", "space_group": "Pa-3", "property": "relaxed structure and ground state", "method": {"name": "revPBE", "program": "dft", "in_general": "The crystal is relaxed with density functional theory in a plane-wave PAW code, using revPBE, a GGA functional, with spin. DFT starts from a learned potential's guess (PET-MAD or PET-OMat) where that lies near the starting structure, and from the starting structure too where the guess goes far. A few collinear magnetic orders are tried wherever a moment survives, and the relaxation keeps the starting symmetry unless such an order lowers it. All this is at 0 K, for perfectly ordered crystals, without zero-point energy, spin–orbit coupling, a Hubbard U or long-range dispersion forces.", "caveats": ["This is the small average cell, with straight P–O–P links. The real cubic crystal has a cell 27 times as large, in which most are bent."]}, "values": {"volume_Å3_per_atom": 11.79, "density_g_per_cm3": 2.85, "formation_energy_eV_per_atom": -2.069, "band_gap_eV": 5.26, "least_direct_gap_eV": 5.26, "magnetic_order": "none"}, "structure": {"cell": {"a": 7.784}, "sites": [["Si", "4a", 0, 0, 0], ["P", "8c", 0.3811, 0.3811, 0.3811], ["O", "4b", 0.5, 0.5, 0.5], ["O", "24d", 0.0609, 0.6955, 0.3989]], "relaxed_in": "revPBE", "starting_structure": "a calculated one from the Materials Project", "before_relaxation": {"space_group": "Pa-3", "cell": {"a": 7.734}, "sites": [["Si", "4a", 0, 0, 0], ["P", "8c", 0.381, 0.381, 0.381], ["O", "4b", 0.5, 0.5, 0.5], ["O", "24d", 0.0609, 0.6952, 0.3988]]}}, "notes_on_the_results": {"notes": ["Relaxed SiP₂O₇: space group Pa-3, 40 atoms in the primitive cell, 11.79 Å³ per atom, 2.85 g/cm³", "Neighbours: Si has 6 O at 1.78 Å [SiO₆ octahedron]. P has 4 O (3 at 1.52 and 1 at 1.60 Å). O1 has 2 P at 1.60 Å (180° apart). O2 has 1 P at 1.52 Å and 1 Si at 1.78 Å (P–O–Si 159°).", "Formation energy: −2.069 eV per atom, from Si (space group Fd-3m), black P (space group Cmce; measured enthalpies start from red P or else from white P, which lies higher) and O₂ molecules.", "Magnetism: no moments survive from a start with parallel spins.", "Band gap (revPBE): 5.26 eV, direct, at Γ."]}, "run_times": {"this_calculation": ["The learned potential PET-MAD, first guess at the structure, which DFT may not use (40 atoms): 16 s on 4 vCPUs (AMD EPYC).", "revPBE single point, 2 runs (40 atoms): 26 s (3×3×3 k-mesh, spin-polarised) and 33 s (5×5×5 k-mesh) on 4 vCPUs (Intel Xeon).", "revPBE relaxation (40 atoms, 3×3×3 k-mesh, 7 steps): 13 s on 4 vCPUs (AMD EPYC).", "revPBE single point with band energies (40 atoms, 3×3×3 k-mesh, bands at 22 k-points): 11 s on 16 vCPUs (AMD EPYC).", "revPBE single point with band energies (40 atoms, 3×3×3 k-mesh, bands at 2 k-points): 7 s on 4 vCPUs (AMD EPYC).", "Together these used 9.3 vCPU-minutes."]}}